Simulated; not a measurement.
{"material": "amorphous NdScO₃ on 4H-SiC", "family": "amorphous insulators on GaN and silicon carbide", "design": {"channel": "4H-SiC", "host": "Sc", "guest": "Nd", "share": 0.5, "nitrogen": 0}, "what": "one periodic stack of amorphous NdScO₃ and 4H-SiC(0001), with two interfaces", "formula": "Nd19Sc19C120H24O69Si120", "method": "Quenched from the melt with the learned potential PET-MAD, and partly relaxed in r²SCAN (our DFT code) with the channel's inner planes held. The barriers use this stack's line-up, HSE06 edges for the channel, and dielectric-dependent PBE0 edges for the vibrating glass. The channel is two mirrored halves, whose backs are capped with hydrogen and face each other across a gap.", "check_against_measurements": {"summary": "Barriers for holes were compared with 18 photoemission values from three groups, mostly of simple oxides on GaN. A change of insulator within one group's values was 0.63 eV off, against 1.03 eV for predicting no change, but among the metal oxides alone it was hardly better than predicting no change. Barriers for electrons failed the same check (1.6 eV off, no better than no change), and oxynitrides, the interface's own dipole and the other properties are unchecked.", "properties": {"barrier for holes": {"bar": "missed, with an error in a change of 0.63 eV, where 0.5 was allowed and predicting no change gives 1.03", "least_change_taken_as_resolved": "0.65 eV"}}, "failed": {"barrier for electrons": "an error in a change of 1.63 eV, against a bar of 0.50 and 1.60 for predicting no change"}}, "known_limit": "Against 12 measured cases on GaN and SiC, ten of this method's conduction edges were within about 0.8 eV, as often high as low. MgO's was about 3 eV too low, and that of an oxide of Al and Ti 1.5 eV too high. So a change in the barrier for electrons between insulators was no better than predicting none. Where our DFT code holds a lanthanide's 4f shell in the core, it uses pslibrary's PAW files with an added f projector. That projector was set by agreement with VASP, so a repeat in VASP isn't wholly independent.", "caveats": ["The learned potential treated Nd as La. DFT has Nd with its 4f shell in the core, so the edges leave out any 4f levels.", "By our own rule, a cell is partly crystallised if its cations' strongest Bragg peak is over half a perfect crystal's. Glassy ones have 0.15 to 0.4 of it, and some lie between.", "The hybrid's gaps of these glasses can miss those of real films by about 2 eV either way. Silica's is 9.9 eV against a measured 8.9 (Afanas'ev and Stesmans, 2000), and MgO's barriers on GaN are 2.3 eV for holes and 0.1 for electrons, against a measured 1.2 and 2.8 (Supardan and colleagues, 2019)."], "quench_ps": 13.8, "partly_crystallised": false, "strongest_bragg_peak_of_the_cations": 0.339, "barriers_ev": {"electrons": 0.694, "holes": 1.531}, "r2scan_gap_at_one_k_point_ev": 1.837, "largest_force_left_ev_angstrom": 0.254, "structure_from_learned_potential": {"lattice_angstrom": [[9.228, 5.328, 0.0], [-9.228, 5.328, 0.0], [0.0, 0.0, 46.582]], "sites_fractional": [["Si", 0.0028, 0.5037, 0.5888], ["Si", 0.1721, 0.8356, 0.5904], ["Si", 0.0015, 0.0007, 0.5903], ["Si", 0.1693, 0.329, 0.5872], ["Si", 0.3357, 0.6642, 0.5894], ["Si", 0.3372, 0.1677, 0.5881], ["Si", 0.4999, 0.4991, 0.5852], ["Si", 0.6672, 0.838, 0.5898], ["Si", 0.5076, 0.0101, 0.5887], ["Si", 0.6697, 0.3378, 0.5891], ["Si", 0.833, 0.6668, 0.5891], ["Si", 0.8375, 0.171, 0.5885], ["C", 0.1708, 0.6687, 0.5756], ["C", 0.3363, 0.0007, 0.5751], ["C", 0.1675, 0.1629, 0.5743], ["C", 0.3336, 0.4995, 0.574], ["C", 0.5008, 0.8358, 0.5759], ["C", 0.5031, 0.3343, 0.5742], ["C", 0.6683, 0.671, 0.5752], ["C", 0.8351, 0.0018, 0.5757], ["C", 0.6726, 0.1729, 0.5744], ["C", 0.8356, 0.5029, 0.575], ["C", 0.0023, 0.8338, 0.5764], ["C", 0.0037, 0.3362, 0.575], ["Si", 0.1675, 0.6673, 0.5349], ["Si", 0.3334, 0.9995, 0.5346], ["Si", 0.1662, 0.1652, 0.5343], ["Si", 0.3333, 0.5, 0.5338], ["Si", 0.4999, 0.8338, 0.5349], ["Si", 0.5005, 0.3334, 0.534], ["Si", 0.6668, 0.6674, 0.5344], ["Si", 0.8335, 0.0001, 0.5348], ["Si", 0.6677, 0.1679, 0.5343], ["Si", 0.8338, 0.5005, 0.5346], ["Si", 0.0007, 0.8336, 0.5352], ["Si", 0.0002, 0.3339, 0.5345], ["C", 0.1667, 0.5, 0.5209], ["C", 0.3333, 0.8333, 0.5209], ["C", 0.1667, 1.0, 0.5209], ["C", 0.3333, 0.3333, 0.5209], ["C", 0.5, 0.6667, 0.5209], ["C", 0.5, 0.1667, 0.5209], ["C", 0.6667, 0.5, 0.5209], ["C", 0.8333, 0.8333, 0.5209], ["C", 0.6667, 1.0, 0.5209], ["C", 0.8333, 0.3333, 0.5209], ["C", 0.0, 0.6667, 0.5209], ["C", 0.0, 0.1667, 0.5209], ["Si", 0.1667, 0.5, 0.4802], ["Si", 0.3333, 0.8333, 0.4802], ["Si", 0.1667, 1.0, 0.4802], ["Si", 0.3333, 0.3333, 0.4802], ["Si", 0.5, 0.6667, 0.4802], ["Si", 0.5, 0.1667, 0.4802], ["Si", 0.6667, 0.5, 0.4802], ["Si", 0.8333, 0.8333, 0.4802], ["Si", 0.6667, 1.0, 0.4802], ["Si", 0.8333, 0.3333, 0.4802], ["Si", 0.0, 0.6667, 0.4802], ["Si", 0.0, 0.1667, 0.4802], ["C", 0.1667, 0.6667, 0.4667], ["C", 0.3333, 0.0, 0.4667], ["C", 0.1667, 0.1667, 0.4667], ["C", 0.3333, 0.5, 0.4667], ["C", 0.5, 0.8333, 0.4667], ["C", 0.5, 0.3333, 0.4667], ["C", 0.6667, 0.6667, 0.4667], ["C", 0.8333, 0.0, 0.4667], ["C", 0.6667, 0.1667, 0.4667], ["C", 0.8333, 0.5, 0.4667], ["C", 0.0, 0.8333, 0.4667], ["C", 0.0, 0.3333, 0.4667], ["Si", 0.1667, 0.6667, 0.4261], ["Si", 0.3333, 0.0, 0.4261], ["Si", 0.1667, 0.1667, 0.4261], ["Si", 0.3333, 0.5, 0.4261], ["Si", 0.5, 0.8333, 0.4261], ["Si", 0.5, 0.3333, 0.4261], ["Si", 0.6667, 0.6667, 0.4261], ["Si", 0.8333, 0.0, 0.4261], ["Si", 0.6667, 0.1667, 0.4261], ["Si", 0.8333, 0.5, 0.4261], ["Si", 0.0, 0.8333, 0.4261], ["Si", 0.0, 0.3333, 0.4261], ["C", 1.0, 0.5, 0.4128], ["C", 0.1667, 0.8333, 0.4128], ["C", 0.0, 0.0, 0.4128], ["C", 0.1667, 0.3333, 0.4128], ["C", 0.3333, 0.6667, 0.4128], ["C", 0.3333, 0.1667, 0.4128], ["C", 0.5, 0.5, 0.4128], ["C", 0.6667, 0.8333, 0.4128], ["C", 0.5, 1.0, 0.4128], ["C", 0.6667, 0.3333, 0.4128], ["C", 0.8333, 0.6667, 0.4128], ["C", 0.8333, 0.1667, 0.4128], ["Si", 1.0, 0.5, 0.3721], ["Si", 0.1667, 0.8333, 0.3721], ["Si", 0.0, 0.0, 0.3721], ["Si", 0.1667, 0.3333, 0.3721], ["Si", 0.3333, 0.6667, 0.3721], ["Si", 0.3333, 0.1667, 0.3721], ["Si", 0.5, 0.5, 0.3721], ["Si", 0.6667, 0.8333, 0.3721], ["Si", 0.5, 1.0, 0.3721], ["Si", 0.6667, 0.3333, 0.3721], ["Si", 0.8333, 0.6667, 0.3721], ["Si", 0.8333, 0.1667, 0.3721], ["C", 0.1667, 0.6667, 0.3586], ["C", 0.3333, 0.0, 0.3586], ["C", 0.1667, 0.1667, 0.3586], ["C", 0.3333, 0.5, 0.3586], ["C", 0.5, 0.8333, 0.3586], ["C", 0.5, 0.3333, 0.3586], ["C", 0.6667, 0.6667, 0.3586], ["C", 0.8333, 0.0, 0.3586], ["C", 0.6667, 0.1667, 0.3586], ["C", 0.8333, 0.5, 0.3586], ["C", 0.0, 0.8333, 0.3586], ["C", 0.0, 0.3333, 0.3586], ["H", 0.1667, 0.6667, 0.3356], ["H", 0.3333, 0.0, 0.3356], ["H", 0.1667, 0.1667, 0.3356], ["H", 0.3333, 0.5, 0.3356], ["H", 0.5, 0.8333, 0.3356], ["H", 0.5, 0.3333, 0.3356], ["H", 0.6667, 0.6667, 0.3356], ["H", 0.8333, 0.0, 0.3356], ["H", 0.6667, 0.1667, 0.3356], ["H", 0.8333, 0.5, 0.3356], ["H", 0.0, 0.8333, 0.3356], ["H", 0.0, 0.3333, 0.3356], ["Si", 0.9991, 0.5039, 0.001], ["Si", 0.1719, 0.8379, 0.9998], ["Si", 0.9973, 0.006, 0.0003], ["Si", 0.1662, 0.3399, 0.0001], ["Si", 0.3312, 0.6697, 0.0022], ["Si", 0.3308, 0.1709, 0.9988], ["Si", 0.4964, 0.5011, 0.999], ["Si", 0.6653, 0.8354, 0.999], ["Si", 0.5016, 0.0, 0.0004], ["Si", 0.6641, 0.3342, 0.9991], ["Si", 0.8312, 0.6677, 0.9996], ["Si", 0.8345, 0.1723, 0.9994], ["C", 0.1649, 0.6698, 0.0144], ["C", 0.3358, 0.0055, 0.0128], ["C", 0.1657, 0.1713, 0.0129], ["C", 0.3328, 0.5027, 0.0139], ["C", 0.5005, 0.8346, 0.0141], ["C", 0.4985, 0.3351, 0.0127], ["C", 0.6651, 0.6682, 0.0124], ["C", 0.8304, 0.0031, 0.013], ["C", 0.6668, 0.1693, 0.013], ["C", 0.8304, 0.5012, 0.013], ["C", 0.0005, 0.8367, 0.0123], ["C", 0.9996, 0.3368, 0.0137], ["Si", 0.1661, 0.6673, 0.0546], ["Si", 0.3339, 0.0013, 0.0538], ["Si", 0.1667, 0.1676, 0.0539], ["Si", 0.3334, 0.5002, 0.0543], ["Si", 0.5006, 0.8337, 0.0544], ["Si", 0.4997, 0.3335, 0.0536], ["Si", 0.6662, 0.6668, 0.0536], ["Si", 0.8325, 0.0005, 0.0539], ["Si", 0.6668, 0.1672, 0.0538], ["Si", 0.8324, 0.5001, 0.0539], ["Si", 0.0, 0.8338, 0.0537], ["Si", 0.9999, 0.3336, 0.0542], ["C", 0.1667, 0.5, 0.0674], ["C", 0.3333, 0.8333, 0.0674], ["C", 0.1667, 1.0, 0.0674], ["C", 0.3333, 0.3333, 0.0674], ["C", 0.5, 0.6667, 0.0674], ["C", 0.5, 0.1667, 0.0674], ["C", 0.6667, 0.5, 0.0674], ["C", 0.8333, 0.8333, 0.0674], ["C", 0.6667, 1.0, 0.0674], ["C", 0.8333, 0.3333, 0.0674], ["C", 0.0, 0.6667, 0.0674], ["C", 0.0, 0.1667, 0.0674], ["Si", 0.1667, 0.5, 0.1081], ["Si", 0.3333, 0.8333, 0.1081], ["Si", 0.1667, 1.0, 0.1081], ["Si", 0.3333, 0.3333, 0.1081], ["Si", 0.5, 0.6667, 0.1081], ["Si", 0.5, 0.1667, 0.1081], ["Si", 0.6667, 0.5, 0.1081], ["Si", 0.8333, 0.8333, 0.1081], ["Si", 0.6667, 1.0, 0.1081], ["Si", 0.8333, 0.3333, 0.1081], ["Si", 0.0, 0.6667, 0.1081], ["Si", 0.0, 0.1667, 0.1081], ["C", 0.1667, 0.6667, 0.1216], ["C", 0.3333, 0.0, 0.1216], ["C", 0.1667, 0.1667, 0.1216], ["C", 0.3333, 0.5, 0.1216], ["C", 0.5, 0.8333, 0.1216], ["C", 0.5, 0.3333, 0.1216], ["C", 0.6667, 0.6667, 0.1216], ["C", 0.8333, 0.0, 0.1216], ["C", 0.6667, 0.1667, 0.1216], ["C", 0.8333, 0.5, 0.1216], ["C", 0.0, 0.8333, 0.1216], ["C", 0.0, 0.3333, 0.1216], ["Si", 0.1667, 0.6667, 0.1622], ["Si", 0.3333, 0.0, 0.1622], ["Si", 0.1667, 0.1667, 0.1622], ["Si", 0.3333, 0.5, 0.1622], ["Si", 0.5, 0.8333, 0.1622], ["Si", 0.5, 0.3333, 0.1622], ["Si", 0.6667, 0.6667, 0.1622], ["Si", 0.8333, 0.0, 0.1622], ["Si", 0.6667, 0.1667, 0.1622], ["Si", 0.8333, 0.5, 0.1622], ["Si", 0.0, 0.8333, 0.1622], ["Si", 0.0, 0.3333, 0.1622], ["C", 1.0, 0.5, 0.1756], ["C", 0.1667, 0.8333, 0.1756], ["C", 0.0, 0.0, 0.1756], ["C", 0.1667, 0.3333, 0.1756], ["C", 0.3333, 0.6667, 0.1756], ["C", 0.3333, 0.1667, 0.1756], ["C", 0.5, 0.5, 0.1756], ["C", 0.6667, 0.8333, 0.1756], ["C", 0.5, 1.0, 0.1756], ["C", 0.6667, 0.3333, 0.1756], ["C", 0.8333, 0.6667, 0.1756], ["C", 0.8333, 0.1667, 0.1756], ["Si", 1.0, 0.5, 0.2162], ["Si", 0.1667, 0.8333, 0.2162], ["Si", 0.0, 0.0, 0.2162], ["Si", 0.1667, 0.3333, 0.2162], ["Si", 0.3333, 0.6667, 0.2162], ["Si", 0.3333, 0.1667, 0.2162], ["Si", 0.5, 0.5, 0.2162], ["Si", 0.6667, 0.8333, 0.2162], ["Si", 0.5, 1.0, 0.2162], ["Si", 0.6667, 0.3333, 0.2162], ["Si", 0.8333, 0.6667, 0.2162], ["Si", 0.8333, 0.1667, 0.2162], ["C", 0.1667, 0.6667, 0.2297], ["C", 0.3333, 0.0, 0.2297], ["C", 0.1667, 0.1667, 0.2297], ["C", 0.3333, 0.5, 0.2297], ["C", 0.5, 0.8333, 0.2297], ["C", 0.5, 0.3333, 0.2297], ["C", 0.6667, 0.6667, 0.2297], ["C", 0.8333, 0.0, 0.2297], ["C", 0.6667, 0.1667, 0.2297], ["C", 0.8333, 0.5, 0.2297], ["C", 0.0, 0.8333, 0.2297], ["C", 0.0, 0.3333, 0.2297], ["H", 0.1667, 0.6667, 0.2527], ["H", 0.3333, 0.0, 0.2527], ["H", 0.1667, 0.1667, 0.2527], ["H", 0.3333, 0.5, 0.2527], ["H", 0.5, 0.8333, 0.2527], ["H", 0.5, 0.3333, 0.2527], ["H", 0.6667, 0.6667, 0.2527], ["H", 0.8333, 0.0, 0.2527], ["H", 0.6667, 0.1667, 0.2527], ["H", 0.8333, 0.5, 0.2527], ["H", 0.0, 0.8333, 0.2527], ["H", 0.0, 0.3333, 0.2527], ["O", 0.2147, 0.4359, 0.7237], ["Sc", 0.8367, 0.0046, 0.653], ["Nd", 0.9327, 0.6511, 0.85], ["Nd", 0.1413, 0.4439, 0.6559], ["O", 0.9152, 0.084, 0.8704], ["Nd", 0.6453, 0.5751, 0.7828], ["O", 0.4852, 0.4941, 0.964], ["O", 0.968, 0.8953, 0.911], ["O", 0.9377, 0.4173, 0.8248], ["O", 0.6163, 0.2657, 0.8418], ["O", 0.1484, 0.2385, 0.9058], ["O", 0.0184, 0.2389, 0.7664], ["O", 0.0095, 0.1799, 0.6751], ["O", 0.0054, 0.5109, 0.6238], ["Sc", 0.0828, 0.0457, 0.881], ["O", 0.764, 0.4191, 0.7792], ["O", 0.8414, 0.1752, 0.624], ["O", 0.9955, 0.5063, 0.74], ["Sc", 0.7298, 0.2357, 0.6504], ["Nd", 0.4512, 0.879, 0.7934], ["O", 0.4355, 0.4397, 0.7553], ["O", 0.8346, 0.6728, 0.9638], ["O", 0.5461, 0.7151, 0.8013], ["O", 0.2339, 0.5758, 0.7848], ["Nd", 0.046, 0.3471, 0.8693], ["O", 0.767, 0.9776, 0.7346], ["Nd", 0.992, 0.6767, 0.6572], ["Nd", 0.2435, 0.6839, 0.7244], ["O", 0.6257, 0.816, 0.9072], ["O", 0.1174, 0.8278, 0.7241], ["O", 0.9888, 0.0067, 0.965], ["O", 0.3261, 0.1796, 0.9632], ["Nd", 0.4218, 0.8588, 0.6562], ["O", 0.843, 0.1861, 0.964], ["O", 0.9994, 0.5022, 0.9657], ["O", 0.5089, 0.7725, 0.7047], ["Sc", 0.5853, 0.0022, 0.7158], ["Sc", 0.8453, 0.0467, 0.7745], ["O", 0.7978, 0.7023, 0.7445], ["O", 0.7009, 0.1806, 0.9132], ["O", 0.3486, 0.1738, 0.6223], ["Sc", 0.2977, 0.0231, 0.7281], ["O", 0.4177, 0.9276, 0.7478], ["Nd", 0.7305, 0.8437, 0.8402], ["Nd", 0.2163, 0.1618, 0.6588], ["O", 0.1719, 0.3571, 0.9645], ["O", 0.4068, 0.9876, 0.6943], ["Nd", 0.7609, 0.4431, 0.7244], ["Sc", 0.3927, 0.4135, 0.7113], ["Nd", 0.8344, 0.0315, 0.9239], ["Sc", 0.7402, 0.2774, 0.8099], ["Sc", 0.2348, 0.3952, 0.7686], ["O", 0.1765, 0.8324, 0.6257], ["Sc", 0.6997, 0.773, 0.7136], ["Sc", 0.3546, 0.5683, 0.8235], ["Nd", 0.4552, 0.0367, 0.8617], ["O", 0.6596, 0.8352, 0.9635], ["Sc", 0.4156, 0.7098, 0.8809], ["O", 0.1899, 0.0282, 0.7653], ["Nd", 0.9466, 0.2554, 0.7173], ["O", 0.3514, 0.5787, 0.9177], ["O", 0.2921, 0.3663, 0.8126], ["O", 0.7334, 0.6195, 0.8296], ["O", 0.6124, 0.544, 0.6992], ["O", 0.401, 0.881, 0.9065], ["O", 0.7546, 0.5627, 0.8867], ["O", 0.8182, 0.6578, 0.6242], ["O", 0.3534, 0.4285, 0.6686], ["O", 0.9061, 0.9223, 0.7929], ["O", 0.0292, 0.7144, 0.7922], ["Nd", 0.1801, 0.0615, 0.8131], ["O", 0.1886, 0.6658, 0.6767], ["O", 0.3169, 0.2015, 0.7075], ["O", 0.862, 0.4026, 0.679], ["O", 0.2891, 0.1287, 0.8646], ["O", 0.2323, 0.5785, 0.8562], ["O", 0.0058, 0.89, 0.8487], ["O", 0.4986, 0.6065, 0.8581], ["O", 0.3447, 0.983, 0.8184], ["O", 0.1799, 0.8456, 0.9647], ["O", 0.7088, 0.2117, 0.7282], ["Sc", 0.1682, 0.5168, 0.9407], ["O", 0.3215, 0.6749, 0.9672], ["Nd", 0.5304, 0.4089, 0.8625], ["Sc", 0.0068, 0.5255, 0.7838], ["O", 0.6912, 0.055, 0.6746], ["O", 0.176, 0.3188, 0.6215], ["O", 0.0058, 0.4332, 0.9108], ["O", 0.7954, 0.8227, 0.6761], ["Sc", 0.3099, 0.3317, 0.9354], ["Nd", 0.4762, 0.13, 0.9315], ["Nd", 0.5903, 0.6027, 0.6504], ["O", 0.3396, 0.6481, 0.6243], ["O", 0.9963, 0.0032, 0.6254], ["O", 0.6654, 0.3293, 0.9634], ["O", 0.4794, 0.3543, 0.9123], ["Nd", 0.6533, 0.6146, 0.9256], ["O", 0.5278, 0.035, 0.6231], ["Sc", 0.013, 0.8496, 0.9486], ["O", 0.5085, 0.8627, 0.8474], ["Sc", 0.4776, 0.8095, 0.9396], ["Sc", 0.007, 0.8301, 0.7604], ["Sc", 0.8329, 0.341, 0.9391], ["O", 0.5048, 0.9874, 0.9652], ["O", 0.6713, 0.3431, 0.6239], ["O", 0.665, 0.838, 0.6252], ["O", 0.7051, 0.0727, 0.8]]}, "structure_after_r2scan": {"lattice_angstrom": [[9.228, 5.328, 0.0], [-9.228, 5.328, 0.0], [0.0, 0.0, 46.582]], "sites_fractional": [["Si", 0.0039, 0.5012, 0.589], ["Si", 0.1709, 0.8336, 0.5905], ["Si", 0.0012, 0.9996, 0.5906], ["Si", 0.1667, 0.3259, 0.5875], ["Si", 0.3356, 0.6649, 0.5897], ["Si", 0.3348, 0.1647, 0.5883], ["Si", 0.4987, 0.4972, 0.5797], ["Si", 0.6655, 0.8369, 0.5905], ["Si", 0.5051, 0.0071, 0.5893], ["Si", 0.671, 0.3354, 0.5895], ["Si", 0.8342, 0.664, 0.5898], ["Si", 0.8359, 0.1686, 0.5888], ["C", 0.1703, 0.667, 0.5757], ["C", 0.3352, 0.9991, 0.5752], ["C", 0.1668, 0.1618, 0.5744], ["C", 0.3322, 0.498, 0.5743], ["C", 0.5006, 0.8344, 0.5761], ["C", 0.5031, 0.3327, 0.5745], ["C", 0.6672, 0.6681, 0.5763], ["C", 0.834, 0.9994, 0.5762], ["C", 0.6707, 0.1702, 0.5748], ["C", 0.836, 0.501, 0.5754], ["C", 0.0009, 0.8323, 0.5768], ["C", 0.0025, 0.3339, 0.5751], ["Si", 0.1676, 0.6674, 0.535], ["Si", 0.3328, 0.9988, 0.5348], ["Si", 0.1655, 0.1643, 0.5344], ["Si", 0.3322, 0.4997, 0.5333], ["Si", 0.4999, 0.8342, 0.5351], ["Si", 0.5005, 0.3323, 0.5334], ["Si", 0.6674, 0.6678, 0.5339], ["Si", 0.8333, 0.0002, 0.5351], ["Si", 0.6678, 0.1675, 0.5346], ["Si", 0.8346, 0.5001, 0.5348], ["Si", 0.0008, 0.8331, 0.5354], ["Si", 0.9997, 0.333, 0.5346], ["C", 0.1667, 0.5, 0.5209], ["C", 0.3333, 0.8333, 0.5209], ["C", 0.1667, 1.0, 0.5209], ["C", 0.3333, 0.3333, 0.5209], ["C", 0.5, 0.6667, 0.5209], ["C", 0.5, 0.1667, 0.5209], ["C", 0.6667, 0.5, 0.5209], ["C", 0.8333, 0.8333, 0.5209], ["C", 0.6667, 1.0, 0.5209], ["C", 0.8333, 0.3333, 0.5209], ["C", 0.0, 0.6667, 0.5209], ["C", 0.0, 0.1667, 0.5209], ["Si", 0.1667, 0.5, 0.4802], ["Si", 0.3333, 0.8333, 0.4802], ["Si", 0.1667, 1.0, 0.4802], ["Si", 0.3333, 0.3333, 0.4802], ["Si", 0.5, 0.6667, 0.4802], ["Si", 0.5, 0.1667, 0.4802], ["Si", 0.6667, 0.5, 0.4802], ["Si", 0.8333, 0.8333, 0.4802], ["Si", 0.6667, 1.0, 0.4802], ["Si", 0.8333, 0.3333, 0.4802], ["Si", 0.0, 0.6667, 0.4802], ["Si", 0.0, 0.1667, 0.4802], ["C", 0.1667, 0.6667, 0.4667], ["C", 0.3333, 0.0, 0.4667], ["C", 0.1667, 0.1667, 0.4667], ["C", 0.3333, 0.5, 0.4667], ["C", 0.5, 0.8333, 0.4667], ["C", 0.5, 0.3333, 0.4667], ["C", 0.6667, 0.6667, 0.4667], ["C", 0.8333, 0.0, 0.4667], ["C", 0.6667, 0.1667, 0.4667], ["C", 0.8333, 0.5, 0.4667], ["C", 0.0, 0.8333, 0.4667], ["C", 0.0, 0.3333, 0.4667], ["Si", 0.1667, 0.6667, 0.4261], ["Si", 0.3333, 0.0, 0.4261], ["Si", 0.1667, 0.1667, 0.4261], ["Si", 0.3333, 0.5, 0.4261], ["Si", 0.5, 0.8333, 0.4261], ["Si", 0.5, 0.3333, 0.4261], ["Si", 0.6667, 0.6667, 0.4261], ["Si", 0.8333, 0.0, 0.4261], ["Si", 0.6667, 0.1667, 0.4261], ["Si", 0.8333, 0.5, 0.4261], ["Si", 0.0, 0.8333, 0.4261], ["Si", 0.0, 0.3333, 0.4261], ["C", 1.0, 0.5, 0.4128], ["C", 0.1667, 0.8333, 0.4128], ["C", 0.0, 0.0, 0.4128], ["C", 0.1667, 0.3333, 0.4128], ["C", 0.3333, 0.6667, 0.4128], ["C", 0.3333, 0.1667, 0.4128], ["C", 0.5, 0.5, 0.4128], ["C", 0.6667, 0.8333, 0.4128], ["C", 0.5, 1.0, 0.4128], ["C", 0.6667, 0.3333, 0.4128], ["C", 0.8333, 0.6667, 0.4128], ["C", 0.8333, 0.1667, 0.4128], ["Si", 1.0, 0.5, 0.3721], ["Si", 0.1667, 0.8333, 0.3721], ["Si", 0.0, 0.0, 0.3721], ["Si", 0.1667, 0.3333, 0.3721], ["Si", 0.3333, 0.6667, 0.3721], ["Si", 0.3333, 0.1667, 0.3721], ["Si", 0.5, 0.5, 0.3721], ["Si", 0.6667, 0.8333, 0.3721], ["Si", 0.5, 1.0, 0.3721], ["Si", 0.6667, 0.3333, 0.3721], ["Si", 0.8333, 0.6667, 0.3721], ["Si", 0.8333, 0.1667, 0.3721], ["C", 0.1667, 0.6667, 0.3586], ["C", 0.3333, 0.0, 0.3586], ["C", 0.1667, 0.1667, 0.3586], ["C", 0.3333, 0.5, 0.3586], ["C", 0.5, 0.8333, 0.3586], ["C", 0.5, 0.3333, 0.3586], ["C", 0.6667, 0.6667, 0.3586], ["C", 0.8333, 0.0, 0.3586], ["C", 0.6667, 0.1667, 0.3586], ["C", 0.8333, 0.5, 0.3586], ["C", 0.0, 0.8333, 0.3586], ["C", 0.0, 0.3333, 0.3586], ["H", 0.1667, 0.6667, 0.3356], ["H", 0.3333, 0.0, 0.3356], ["H", 0.1667, 0.1667, 0.3356], ["H", 0.3333, 0.5, 0.3356], ["H", 0.5, 0.8333, 0.3356], ["H", 0.5, 0.3333, 0.3356], ["H", 0.6667, 0.6667, 0.3356], ["H", 0.8333, 0.0, 0.3356], ["H", 0.6667, 0.1667, 0.3356], ["H", 0.8333, 0.5, 0.3356], ["H", 0.0, 0.8333, 0.3356], ["H", 0.0, 0.3333, 0.3356], ["Si", 0.9975, 0.5006, 0.0005], ["Si", 0.1704, 0.8348, 0.9996], ["Si", 0.9958, 0.0036, 0.0001], ["Si", 0.1653, 0.3368, 0.9999], ["Si", 0.3301, 0.6671, 0.0018], ["Si", 0.3303, 0.1678, 0.9986], ["Si", 0.4959, 0.4984, 0.9987], ["Si", 0.6648, 0.8342, 0.9992], ["Si", 0.4997, 0.9975, 0.0003], ["Si", 0.6627, 0.3305, 0.9987], ["Si", 0.8278, 0.6638, 0.9994], ["Si", 0.8339, 0.1688, 0.9993], ["C", 0.1636, 0.667, 0.0141], ["C", 0.3341, 0.0026, 0.0128], ["C", 0.1649, 0.1685, 0.0126], ["C", 0.3322, 0.5005, 0.0136], ["C", 0.499, 0.8324, 0.014], ["C", 0.4979, 0.3327, 0.0124], ["C", 0.6636, 0.6662, 0.0124], ["C", 0.8302, 0.0011, 0.0133], ["C", 0.666, 0.1665, 0.0128], ["C", 0.8292, 0.4986, 0.0127], ["C", 0.9986, 0.8338, 0.012], ["C", 0.9988, 0.3344, 0.0136], ["Si", 0.1658, 0.6666, 0.0543], ["Si", 0.3336, 0.0008, 0.0537], ["Si", 0.1666, 0.1671, 0.0537], ["Si", 0.3333, 0.4998, 0.054], ["Si", 0.5002, 0.8331, 0.0542], ["Si", 0.4997, 0.333, 0.0534], ["Si", 0.6658, 0.6664, 0.0535], ["Si", 0.8324, 0.0001, 0.0539], ["Si", 0.6666, 0.1667, 0.0536], ["Si", 0.8322, 0.4995, 0.0537], ["Si", 0.9996, 0.8331, 0.0534], ["Si", 0.9998, 0.3333, 0.054], ["C", 0.1667, 0.5, 0.0674], ["C", 0.3333, 0.8333, 0.0674], ["C", 0.1667, 1.0, 0.0674], ["C", 0.3333, 0.3333, 0.0674], ["C", 0.5, 0.6667, 0.0674], ["C", 0.5, 0.1667, 0.0674], ["C", 0.6667, 0.5, 0.0674], ["C", 0.8333, 0.8333, 0.0674], ["C", 0.6667, 1.0, 0.0674], ["C", 0.8333, 0.3333, 0.0674], ["C", 0.0, 0.6667, 0.0674], ["C", 0.0, 0.1667, 0.0674], ["Si", 0.1667, 0.5, 0.1081], ["Si", 0.3333, 0.8333, 0.1081], ["Si", 0.1667, 1.0, 0.1081], ["Si", 0.3333, 0.3333, 0.1081], ["Si", 0.5, 0.6667, 0.1081], ["Si", 0.5, 0.1667, 0.1081], ["Si", 0.6667, 0.5, 0.1081], ["Si", 0.8333, 0.8333, 0.1081], ["Si", 0.6667, 1.0, 0.1081], ["Si", 0.8333, 0.3333, 0.1081], ["Si", 0.0, 0.6667, 0.1081], ["Si", 0.0, 0.1667, 0.1081], ["C", 0.1667, 0.6667, 0.1216], ["C", 0.3333, 0.0, 0.1216], ["C", 0.1667, 0.1667, 0.1216], ["C", 0.3333, 0.5, 0.1216], ["C", 0.5, 0.8333, 0.1216], ["C", 0.5, 0.3333, 0.1216], ["C", 0.6667, 0.6667, 0.1216], ["C", 0.8333, 0.0, 0.1216], ["C", 0.6667, 0.1667, 0.1216], ["C", 0.8333, 0.5, 0.1216], ["C", 0.0, 0.8333, 0.1216], ["C", 0.0, 0.3333, 0.1216], ["Si", 0.1667, 0.6667, 0.1622], ["Si", 0.3333, 0.0, 0.1622], ["Si", 0.1667, 0.1667, 0.1622], ["Si", 0.3333, 0.5, 0.1622], ["Si", 0.5, 0.8333, 0.1622], ["Si", 0.5, 0.3333, 0.1622], ["Si", 0.6667, 0.6667, 0.1622], ["Si", 0.8333, 0.0, 0.1622], ["Si", 0.6667, 0.1667, 0.1622], ["Si", 0.8333, 0.5, 0.1622], ["Si", 0.0, 0.8333, 0.1622], ["Si", 0.0, 0.3333, 0.1622], ["C", 1.0, 0.5, 0.1756], ["C", 0.1667, 0.8333, 0.1756], ["C", 0.0, 0.0, 0.1756], ["C", 0.1667, 0.3333, 0.1756], ["C", 0.3333, 0.6667, 0.1756], ["C", 0.3333, 0.1667, 0.1756], ["C", 0.5, 0.5, 0.1756], ["C", 0.6667, 0.8333, 0.1756], ["C", 0.5, 1.0, 0.1756], ["C", 0.6667, 0.3333, 0.1756], ["C", 0.8333, 0.6667, 0.1756], ["C", 0.8333, 0.1667, 0.1756], ["Si", 1.0, 0.5, 0.2162], ["Si", 0.1667, 0.8333, 0.2162], ["Si", 0.0, 0.0, 0.2162], ["Si", 0.1667, 0.3333, 0.2162], ["Si", 0.3333, 0.6667, 0.2162], ["Si", 0.3333, 0.1667, 0.2162], ["Si", 0.5, 0.5, 0.2162], ["Si", 0.6667, 0.8333, 0.2162], ["Si", 0.5, 1.0, 0.2162], ["Si", 0.6667, 0.3333, 0.2162], ["Si", 0.8333, 0.6667, 0.2162], ["Si", 0.8333, 0.1667, 0.2162], ["C", 0.1667, 0.6667, 0.2297], ["C", 0.3333, 0.0, 0.2297], ["C", 0.1667, 0.1667, 0.2297], ["C", 0.3333, 0.5, 0.2297], ["C", 0.5, 0.8333, 0.2297], ["C", 0.5, 0.3333, 0.2297], ["C", 0.6667, 0.6667, 0.2297], ["C", 0.8333, 0.0, 0.2297], ["C", 0.6667, 0.1667, 0.2297], ["C", 0.8333, 0.5, 0.2297], ["C", 0.0, 0.8333, 0.2297], ["C", 0.0, 0.3333, 0.2297], ["H", 0.1667, 0.6667, 0.2527], ["H", 0.3333, 0.0, 0.2527], ["H", 0.1667, 0.1667, 0.2527], ["H", 0.3333, 0.5, 0.2527], ["H", 0.5, 0.8333, 0.2527], ["H", 0.5, 0.3333, 0.2527], ["H", 0.6667, 0.6667, 0.2527], ["H", 0.8333, 0.0, 0.2527], ["H", 0.6667, 0.1667, 0.2527], ["H", 0.8333, 0.5, 0.2527], ["H", 0.0, 0.8333, 0.2527], ["H", 0.0, 0.3333, 0.2527], ["O", 0.2209, 0.435, 0.7225], ["Sc", 0.8386, 0.0056, 0.6535], ["Nd", 0.911, 0.6039, 0.8534], ["Nd", 0.1492, 0.4459, 0.6565], ["O", 0.9181, 0.0658, 0.8689], ["Nd", 0.6356, 0.5504, 0.783], ["O", 0.4866, 0.4902, 0.9637], ["O", 0.9532, 0.8809, 0.9118], ["O", 0.9392, 0.4201, 0.8251], ["O", 0.6122, 0.2452, 0.8411], ["O", 0.149, 0.2214, 0.9049], ["O", 0.0299, 0.2354, 0.7661], ["O", 0.0102, 0.1869, 0.6754], ["O", 0.0084, 0.5048, 0.6243], ["Sc", 0.0744, 0.0211, 0.8806], ["O", 0.7664, 0.4146, 0.7783], ["O", 0.8385, 0.1714, 0.6243], ["O", 0.0052, 0.5046, 0.7411], ["Sc", 0.7317, 0.2342, 0.6512], ["Nd", 0.4789, 0.8741, 0.792], ["O", 0.4423, 0.4308, 0.7525], ["O", 0.8265, 0.6666, 0.9634], ["O", 0.5657, 0.7125, 0.8006], ["O", 0.2463, 0.5759, 0.785], ["Nd", 0.0588, 0.3288, 0.8728], ["O", 0.7727, 0.9732, 0.7356], ["Nd", 0.0004, 0.6681, 0.6564], ["Nd", 0.2511, 0.6822, 0.724], ["O", 0.6232, 0.7998, 0.9087], ["O", 0.1148, 0.8154, 0.7225], ["O", 0.9851, 0.0015, 0.9648], ["O", 0.3271, 0.173, 0.9629], ["Nd", 0.4312, 0.8533, 0.6569], ["O", 0.843, 0.1778, 0.9638], ["O", 0.996, 0.4958, 0.9653], ["O", 0.5121, 0.7655, 0.7042], ["Sc", 0.5899, 0.0002, 0.7163], ["Sc", 0.8594, 0.0426, 0.7753], ["O", 0.7904, 0.686, 0.7455], ["O", 0.6987, 0.1619, 0.9141], ["O", 0.3511, 0.1749, 0.6223], ["Sc", 0.2935, 0.0126, 0.7272], ["O", 0.4182, 0.915, 0.7478], ["Nd", 0.7358, 0.8159, 0.8401], ["Nd", 0.2147, 0.1682, 0.6573], ["O", 0.171, 0.3517, 0.9643], ["O", 0.4089, 0.9774, 0.695], ["Nd", 0.7747, 0.4454, 0.7247], ["Sc", 0.3944, 0.4042, 0.7094], ["Nd", 0.8285, 0.0161, 0.9253], ["Sc", 0.7444, 0.274, 0.8093], ["Sc", 0.2478, 0.3917, 0.7685], ["O", 0.1729, 0.8278, 0.6257], ["Sc", 0.6999, 0.7665, 0.7147], ["Sc", 0.369, 0.5694, 0.8237], ["Nd", 0.4593, 0.0153, 0.8604], ["O", 0.6608, 0.8374, 0.9637], ["Sc", 0.4226, 0.6936, 0.8815], ["O", 0.1825, 0.013, 0.7646], ["Nd", 0.9554, 0.2577, 0.719], ["O", 0.3463, 0.5584, 0.9179], ["O", 0.3356, 0.3851, 0.8096], ["O", 0.7205, 0.5789, 0.83], ["O", 0.6211, 0.5381, 0.6983], ["O", 0.4056, 0.8779, 0.9059], ["O", 0.7452, 0.5283, 0.8892], ["O", 0.8178, 0.6533, 0.6249], ["O", 0.3621, 0.429, 0.6668], ["O", 0.906, 0.909, 0.7953], ["O", 0.0423, 0.7213, 0.7914], ["Nd", 0.1613, 0.9815, 0.8143], ["O", 0.1994, 0.6651, 0.6765], ["O", 0.3085, 0.1887, 0.7051], ["O", 0.8719, 0.4062, 0.6793], ["O", 0.2804, 0.0956, 0.8622], ["O", 0.2405, 0.5528, 0.8574], ["O", 0.9908, 0.8465, 0.8511], ["O", 0.5128, 0.596, 0.8595], ["O", 0.3447, 0.9358, 0.8185], ["O", 0.1756, 0.8396, 0.9644], ["O", 0.7153, 0.2112, 0.7269], ["Sc", 0.1666, 0.511, 0.941], ["O", 0.3211, 0.6706, 0.9667], ["Nd", 0.5248, 0.3871, 0.8621], ["Sc", 0.0218, 0.5304, 0.7848], ["O", 0.688, 0.0478, 0.6741], ["O", 0.1737, 0.3174, 0.6216], ["O", 0.0045, 0.4187, 0.9107], ["O", 0.7938, 0.82, 0.6768], ["Sc", 0.3094, 0.3244, 0.9354], ["Nd", 0.4785, 0.1254, 0.9317], ["Nd", 0.6085, 0.6095, 0.6522], ["O", 0.3412, 0.6476, 0.6245], ["O", 0.9989, 0.0053, 0.6259], ["O", 0.6627, 0.3202, 0.9629], ["O", 0.4731, 0.3393, 0.9116], ["Nd", 0.6482, 0.6008, 0.9257], ["O", 0.5235, 0.027, 0.6236], ["Sc", 0.0072, 0.8418, 0.9491], ["O", 0.5152, 0.8407, 0.8472], ["Sc", 0.4784, 0.8076, 0.9399], ["Sc", 0.004, 0.8174, 0.7582], ["Sc", 0.8299, 0.3292, 0.9388], ["O", 0.4998, 0.9834, 0.9651], ["O", 0.6716, 0.3397, 0.6244], ["O", 0.6633, 0.8333, 0.626], ["O", 0.7148, 0.074, 0.7981]]}, "definitions": "The barrier for holes is the channel's valence edge less the insulator's, and that for electrons is the insulator's conduction edge less the channel's. By our own rule, the glass's valence edge passes over one filled level for every 20 anions, which in oxides usually puts it 0.2 to 0.7 eV under the highest, and with nitrogen can put it further. Its conduction edge passes over up to as many empty levels that are spread over fewer than ten atoms.", "run_times": ["r²SCAN and HSE06 on the channel's crystal in our DFT code (8 atoms): 8 s on 16 vCPUs (Intel Xeon).", "melt, quench and vibrations of the glass with PET-MAD, 6 runs (100 atoms): 2,525 to 7,124 s each on 4 vCPUs (AMD EPYC).", "r²SCAN relaxation of the glass in our DFT code, 6 runs (100 atoms): 123 to 867 s each on 16 vCPUs (AMD EPYC, Intel Xeon).", "levels of the glass in our DFT code, once with HSE06 and twice with dielectric-dependent PBE0, 6 runs (100 atoms): 252 to 1,923 s each on 16 vCPUs (AMD EPYC).", "melt and quench of the insulator on the channel with PET-MAD, 10 runs (275 atoms): 796 to 2,896 s each on 16 vCPUs (AMD EPYC, Intel Xeon).", "r²SCAN relaxation of the stack in our DFT code, 10 runs (371 atoms): 306 to 599 s each on 16 vCPUs (Intel Xeon)."]}